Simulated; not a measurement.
{"material": "amorphous Hf₆₆Ba₁₈Al₁₆ oxide", "family": "optical oxide films and glasses", "design": {"base": "Hf", "second": "Ba", "second_percent": 18, "third": "Al", "third_percent": 16, "fourth": null, "fourth_percent": 0}, "nominal_atomic_percent": {"Al": 5.84, "Ba": 6.57, "Hf": 24.09, "O": 63.5}, "method": "One cell of this glass, which learned potentials quenched from the melt and DFT then relaxed. One cell's values scatter about the glass's. Springs kept the hot anions from pairing. So fast a quench leaves more disorder than a real glass has, and the composition may really crystallise or unmix. VASP then calculated the cells in r²SCAN+rVV10 at one k-point, without spin. A cell counts as relaxed if no force is over 0.15 eV/Å. A learned potential proposes how the ions follow a strain or a field, and directions in which it slides are pinned. That can leave one cell's modulus a fifth too high. The moduli are Voigt's averages, an upper bound. Neighbours are counted within 1.32 times the cation's usual distance to its three nearest anions, and their means are over the cations. The mean bond length averages each kind of bond's median. The formation energy is from the elements' crystals and molecules, whose runs had their own cutoff and k-meshes, with no correction. The electrons' responses are plain r²SCAN's. The spectrum is of independent electrons on a finer mesh, with the empty bands raised by HSE06's shift. Tauc's line is fitted where α is 30,000 to 200,000 per cm, and no gap is given where it ends well below the cells' lowest transitions. The index is at 633 nm, from ε∞ in a finite field, with that spectrum's dispersion.", "check_against_measurements": {"summary": "Against measurements on dense films and bulk glasses of oxides and oxynitrides, this method's mean error, and its root-mean-square error in a change, were: density 1% low and 5% (45 cases); Young's modulus 18% low and 21% (29 cases); index 1% high and 3% (34 cases); dielectric constant κ 3% low and 37% (76 cases); Tauc gap 13% low and 23% (31 cases, and 1 with no value). Over amorphous materials of all sorts, they were 1% high and 2% for 50 bond lengths, and 1% high and 13% for 53 coordination numbers. No formation energy or thermal conductivity was compared.", "properties": {"density": {"bar": "met", "least_change_taken_as_resolved": "12%"}, "Young's modulus": {"bar": "missed, with an error in a change of 21% (23% among films), against a bar of 11% and 64% for predicting no change", "least_change_taken_as_resolved": "26%"}, "refractive index": {"bar": "missed, with an error in a change of 4.1% among films, against a bar of 3.5% and 19% for predicting no change", "least_change_taken_as_resolved": "7%"}, "dielectric constant κ": {"bar": "missed, with an error in a change of 37% (45% among films), against a bar of 15% and 90% for predicting no change", "least_change_taken_as_resolved": "57%"}, "Tauc gap": {"bar": "missed, with an error in a change of 23%, against a bar of 9% and 39% for predicting no change", "least_change_taken_as_resolved": "26%"}, "mean bond length": {"bar": "missed, with an error in a change of 2.7% among films, against a bar of 2% and 22% for predicting no change", "least_change_taken_as_resolved": "4%"}, "mean coordination number": {"bar": "missed, with an error in a change of 13% (15% among films), against a bar of 10% and 69% for predicting no change", "least_change_taken_as_resolved": "17%"}}}, "atoms_in_the_cell": {"Al": 6, "Ba": 6, "Hf": 24, "O": 63}, "density_g_per_cm3": 7.695, "youngs_modulus_gpa": 104.54, "mean_coordination": 6.111, "mean_bond_length_angstrom": 2.204, "formation_energy_ev_per_atom": -3.591, "static_dielectric_constant": 14.054, "refractive_index": 1.957, "tauc_gap_ev": 5.491, "bulk_modulus_gpa": 86.449, "shear_modulus_gpa": 40.255, "electronic_dielectric_constant": 3.73, "hse06_gap_between_levels_at_gamma_ev": 5.273, "failures": [], "structure_from_the_learned_potential": {"cubic_cell_side_angstrom": 11.071, "positions_angstrom": {"Al": [[0.607, 10.216, 0.878], [8.341, 5.996, 4.973], [0.002, 7.626, 5.205], [10.511, 4.761, 0.635], [7.971, 2.645, 10.839], [0.131, 10.082, 4.127]], "Ba": [[5.237, 2.428, 8.392], [5.825, 6.153, 7.9], [1.376, 1.093, 6.927], [7.497, 8.565, 10.793], [4.925, 0.687, 1.639], [5.086, 7.074, 3.935]], "Hf": [[3.066, 8.969, 6.06], [9.09, 3.445, 2.678], [4.374, 9.872, 9.276], [10.27, 3.371, 8.491], [2.034, 4.579, 9.758], [1.219, 8.919, 9.229], [8.646, 0.214, 2.071], [3.314, 4.396, 1.819], [7.249, 9.611, 7.622], [0.758, 1.868, 2.876], [9.729, 6.634, 7.977], [1.299, 7.424, 1.871], [5.574, 0.392, 5.451], [10.017, 0.235, 9.574], [6.31, 4.967, 0.735], [2.108, 1.532, 10.476], [9.126, 7.173, 2.373], [8.82, 1.523, 5.398], [8.038, 9.391, 4.48], [0.513, 4.932, 4.059], [3.506, 2.95, 4.883], [6.373, 3.495, 4.267], [2.454, 5.306, 6.765], [4.078, 7.418, 0.272]], "O": [[5.669, 6.431, 10.478], [1.313, 8.959, 5.174], [9.59, 6.675, 6.013], [0.835, 8.516, 0.149], [1.724, 3.822, 5.324], [1.026, 0.542, 4.325], [1.51, 0.716, 1.373], [4.099, 4.159, 6.426], [5.057, 9.296, 0.083], [3.867, 1.372, 6.123], [10.426, 2.902, 4.267], [6.909, 2.186, 5.91], [7.753, 6.468, 1.206], [9.903, 10.619, 0.436], [0.461, 7.266, 8.441], [5.583, 10.929, 7.544], [3.15, 8.129, 1.941], [3.58, 7.095, 6.198], [2.829, 2.835, 9.076], [8.294, 7.848, 8.366], [6.833, 8.6, 5.893], [11.026, 7.059, 3.497], [7.895, 10.879, 6.037], [8.934, 3.903, 0.666], [3.235, 5.633, 8.592], [8.973, 4.86, 8.228], [9.994, 9.009, 4.994], [6.978, 5.065, 5.446], [7.831, 7.331, 3.958], [5.118, 1.822, 4.003], [0.405, 1.807, 9.312], [4.746, 5.978, 1.701], [9.954, 2.107, 6.922], [3.902, 0.605, 10.132], [4.561, 4.352, 3.817], [0.069, 4.013, 2.136], [7.138, 4.269, 2.598], [0.979, 6.222, 5.656], [7.472, 1.276, 0.818], [4.89, 3.461, 1.095], [1.174, 10.737, 10.275], [2.714, 9.843, 7.827], [0.514, 9.422, 2.499], [0.005, 4.531, 10.122], [7.929, 2.124, 3.62], [0.952, 4.352, 7.863], [8.997, 2.101, 9.558], [6.711, 3.695, 10.247], [2.475, 5.949, 0.324], [9.381, 5.238, 3.729], [10.544, 6.449, 1.068], [4.37, 9.876, 4.946], [3.135, 8.32, 9.737], [6.811, 10.684, 3.499], [10.001, 1.689, 1.912], [2.537, 2.808, 3.024], [2.03, 5.681, 2.974], [10.886, 10.093, 8.247], [9.524, 0.058, 3.977], [5.795, 8.644, 8.623], [8.633, 9.141, 2.283], [8.22, 10.555, 9.105], [2.173, 3.323, 0.414]]}}, "structure_relaxed_by_dft": {"cubic_cell_side_angstrom": 11.065, "positions_angstrom": {"Al": [[0.609, 10.21, 0.865], [8.307, 6.056, 4.969], [11.059, 7.66, 5.218], [10.541, 4.695, 0.66], [7.998, 2.637, 10.848], [0.12, 10.105, 4.116]], "Ba": [[5.218, 2.482, 8.47], [5.828, 6.159, 7.867], [1.352, 1.004, 6.931], [7.514, 8.578, 10.779], [4.959, 0.673, 1.667], [5.07, 7.047, 3.932]], "Hf": [[3.078, 8.978, 6.045], [9.04, 3.442, 2.719], [4.391, 9.884, 9.283], [10.27, 3.348, 8.464], [2.005, 4.602, 9.756], [1.248, 8.894, 9.231], [8.634, 0.16, 2.033], [3.306, 4.398, 1.816], [7.251, 9.572, 7.588], [0.728, 1.897, 2.851], [9.742, 6.599, 7.97], [1.308, 7.438, 1.888], [5.518, 0.487, 5.598], [10.04, 0.233, 9.536], [6.312, 4.974, 0.72], [2.104, 1.541, 10.48], [9.143, 7.11, 2.337], [8.794, 1.524, 5.388], [8.033, 9.368, 4.418], [0.486, 4.969, 4.074], [3.461, 2.961, 4.879], [6.331, 3.517, 4.295], [2.448, 5.318, 6.762], [4.091, 7.412, 0.272]], "O": [[5.664, 6.427, 10.455], [1.313, 8.998, 5.179], [9.581, 6.701, 6.003], [0.848, 8.51, 0.158], [1.692, 3.852, 5.313], [0.996, 0.581, 4.323], [1.465, 0.734, 1.361], [4.101, 4.183, 6.386], [5.077, 9.291, 0.08], [3.818, 1.424, 6.207], [10.329, 2.887, 4.32], [6.882, 2.231, 5.966], [7.792, 6.432, 1.12], [9.918, 10.618, 0.392], [0.48, 7.227, 8.482], [5.572, 10.946, 7.625], [3.174, 8.112, 1.962], [3.573, 7.108, 6.195], [2.824, 2.867, 9.109], [8.329, 7.834, 8.383], [6.959, 8.453, 5.917], [11.021, 7.084, 3.514], [7.711, 10.873, 5.928], [8.951, 3.874, 0.703], [3.234, 5.631, 8.581], [8.96, 4.825, 8.177], [9.976, 9.041, 5.003], [6.948, 5.108, 5.426], [7.804, 7.334, 3.875], [5.089, 1.819, 4.065], [0.428, 1.801, 9.284], [4.757, 5.971, 1.694], [9.935, 2.013, 6.949], [3.896, 0.615, 10.144], [4.518, 4.344, 3.781], [0.057, 3.977, 2.2], [7.094, 4.278, 2.606], [0.975, 6.261, 5.673], [7.469, 1.263, 0.795], [4.858, 3.453, 1.043], [1.192, 10.724, 10.256], [2.743, 9.812, 7.821], [0.552, 9.45, 2.5], [11.037, 4.502, 10.11], [7.853, 2.142, 3.664], [0.94, 4.36, 7.851], [9.03, 2.096, 9.576], [6.753, 3.702, 10.25], [2.491, 5.953, 0.316], [9.354, 5.26, 3.733], [10.616, 6.38, 1.096], [4.464, 9.89, 5.018], [3.154, 8.318, 9.742], [6.92, 10.583, 3.212], [9.953, 1.689, 1.947], [2.527, 2.808, 3.016], [2.011, 5.682, 2.97], [10.933, 10.075, 8.213], [9.485, 0.054, 3.975], [5.801, 8.639, 8.6], [8.781, 9.075, 2.23], [8.256, 10.543, 9.029], [2.099, 3.343, 0.431]]}}, "run_times": ["melt and quench on the learned potential PET-MAD-S 1.6 (with VASP's single points, to correct its pressure), 6 runs (99 to 104 atoms): 4,669 to 8,162 s each on 4 vCPUs (AMD EPYC, Intel Xeon).", "r²SCAN+rVV10 relaxation in VASP, 6 runs (99 to 104 atoms): 313 to 1,071 s each on 16 vCPUs (AMD EPYC, Intel Xeon).", "r²SCAN response to a field in VASP, 4 runs (99 to 101 atoms): 1,010 to 2,161 s each on 16 vCPUs (AMD EPYC, Intel Xeon).", "r²SCAN+rVV10 force constants in VASP, 4 runs (99 to 101 atoms): 549 to 1,147 s each on 16 vCPUs (AMD EPYC, Intel Xeon).", "r²SCAN+rVV10 elastic constants in VASP, 6 runs (99 to 104 atoms): 911 to 1,730 s each on 16 vCPUs (AMD EPYC, Intel Xeon).", "HSE06 levels in VASP, 4 runs (99 to 101 atoms): 273 to 371 s each on 16 vCPUs (AMD EPYC).", "r²SCAN optical spectrum in VASP, 4 runs (99 to 101 atoms): 624 to 970 s each on 16 vCPUs (AMD EPYC)."]}